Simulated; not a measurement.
{"formula": "Rh8In", "space_group": "I4/mmm", "property": "optical response and colour of a metal", "method": {"name": "r²SCAN", "program": "dft", "known_error": "In our tests on 21 metals, its reflectance near 633 nm missed the measured one by 4 percentage points in the median, but by 19 to 28 in copper, TiN and AuAl₂, and in an earlier test by 38 in VN."}, "notes": ["The spectrum is that of independent particles, without local fields or spin–orbit coupling. The free electrons' damping isn't calculated, but taken as 0.1 eV. The transitions between bands are smeared by 0.1 eV, and their lifetimes, which would smooth peaks and dips, are left out.", "A reflectance is a flat surface's at normal incidence, and the colour is that of its mirror reflection in daylight. They and ε are means over polarisations. The film is free-standing and has that mean ε, and the sunlight is AM1.5G. The sphere is far smaller than the wavelength, and a value for a range is a mean over photon energy.", "These are the figures of the magnetic order that is given, and can change much with that order. The plasma energy and colour can be far off if the moments are false.", "The lowest plasmon is taken as the first energy at which ε₁ rises through zero with an ε₂ under 2, or under 5 if that zero is sharp. The strongest peak of energy loss can lie far higher. Over 8 eV ε₁ often grazes zero, so the plasmon can be many eV wide, and another zero could have counted. Its energy hasn't been tested against measurement."], "caution": "The crystal's structure or ground state is in some doubt; see the notes after the results.", "values": {"unscreened_plasma_energy_of_free_electrons_eV": 4.57, "least_unscreened_plasma_energy_over_polarisations_eV": 4.45, "polarisation_of_plasmon_and_onset": "none, as they are those of the mean ε", "lowest_plasmon_eV": 21.93, "interband_onset_eV": null, "reflectance_percent": {"450 nm": 72, "550 nm": 74, "633 nm": 75, "650 nm": 76}, "permittivity_at_633_nm": {"ε1": -23, "ε2": 29}, "interband_ε2": {"0.5 eV": 232, "0.75 eV": 118, "1 eV": 79, "1.25 eV": 63, "1.5 eV": 45, "2 eV": 28, "3 eV": 15, "5 eV": 5.0}, "plasmonic_quality_−ε1/ε2_at_633_nm": 0.77, "colour_CIELAB": {"L*": 89, "a*": 1, "b*": 1, "C*": 2}, "sunlight_absorbed_by_an_opaque_piece_percent": 22, "daylight_through_a_10_nm_film_percent": 13, "width_of_hyperbolic_range_eV": 0.0, "absorption_of_a_small_sphere_in_water_um2_per_um3": {"400 to 700 nm": 8.7, "700 to 1350 nm": 1.9}, "mean_interband_ε2_from_800_to_2500_nm": 95}, "structure": {"cell": {"a": 8.203, "c": 3.856}, "sites": [["Rh", "8h", 0.3273, 0.3273, 0], ["Rh", "8i", 0.3376, 0, 0], ["In", "2a", 0, 0, 0]], "relaxed_in": "r²SCAN", "starting_structure": "a calculated one from the Open Quantum Materials Database"}, "ground_state": {"method": "r²SCAN", "program": "dft", "energy_above_hull_meV_per_atom": 67, "magnetic_order": "ferromagnetic"}, "notes_on_the_results": {"notes": ["The free electrons' plasma energy is 4.57 eV (4.5 across c and 4.8 along c). The mean ε₁ first rises through zero at 8.28 eV, but with an ε₂ of 2.3 that is too damped to count as a plasmon. With such a loss a zero counts only if its width is under a fifth of its energy, and this one's width is 3.51 eV. The lowest zero that is sharp, or has little loss, is the plasmon at 21.93 eV.", "The mean ε₂ of the transitions between bands is already over 1 at 0.3 eV, the lowest energy that is looked at, so no onset is given. A clear window, in which it stays under 1 just above the plasmon, is looked for only where the plasmon lies under 5 eV.", "At 633 nm, depending on the polarisation, it reflects 74% across c and 78% along c, a contrast of 5 points by the unrounded values.", "The absorption of a small sphere of it in water has no strong, clear peak between 0.5 and 5 eV, but rises to 100 μm² per μm³ by 5 eV. The sphere's plasmon needs ε₁ near −3.5 and a small ε₂.", "The remaining notes are on the crystal's structure and ground state.", "DFT often gives a metal weak moments that the real one lacks, so this one's may not be real.", "The ground state leaves out spin–orbit coupling, which is strong on Rh, and can change or remove the moments, and with them the order and any gap."]}, "run_times": {"this_property": ["r²SCAN single point with independent-particle optics (9 atoms, 648 k-points, 163 bands, k·p interpolation between the k-points, spin-polarised): 4.5 min on 4 vCPUs (Intel Xeon)."]}}